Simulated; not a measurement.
{"formula": "As2Te2S", "space_group": "R-3m", "property": "quasiparticle band gap", "method": {"name": "G₀W₀ from r²SCAN, without phonons or spin–orbit coupling, but for the values that name the coupling", "program": "dft", "known_error": "In our tests on 16 semiconductors with heavy atoms, none an oxide, G₀W₀ from r²SCAN missed the measured band gap by 0.2 eV on average without spin–orbit coupling, and by 0.13 with it."}, "notes": ["For the gap with spin–orbit coupling, each band edge is moved as the coupling moves it in r²SCAN.", "The DFT code gives the quasiparticle levels, and our own scripts extrapolate them in plane waves and k-points and interpolate them onto a denser mesh of k-points.", "Coordinates of k are in the reciprocal axes of the conventional cell."], "values": {"band_gap_eV": 0.93, "gap_type": "indirect", "valence_top_at": "near k = (0.2, 0.02, 1.5)", "conduction_bottom_at": "Γ", "least_direct_gap_eV": 1.0, "least_direct_gap_at": "Γ", "numerical_error_eV": 0.06, "quasiparticle_weight_at_valence_top": 0.76, "quasiparticle_weight_at_conduction_bottom": 0.77, "gap_between_the_same_states_in_r²SCAN_eV": 0.78, "gap_between_the_same_states_with_bare_exchange_eV": 4.7, "band_gap_with_spin_orbit_eV": 0.74, "gap_type_with_spin_orbit": "indirect, but nearly direct", "valence_top_with_spin_orbit_at": "near k = (0, 0.2, 1.46)", "least_direct_gap_with_spin_orbit_eV": 0.78}, "structure": {"cell": {"a": 3.903, "c": 29.137}, "sites": [["As", "6c", 0, 0, 0.3868], ["Te", "6c", 0, 0, 0.224], ["S", "3a", 0, 0, 0]], "relaxed_in": "r²SCAN+rVV10", "starting_structure": "a calculated one from the Alexandria database"}, "ground_state": {"method": "r²SCAN+rVV10", "program": "dft", "energy_above_hull_meV_per_atom": 31, "band_gap_eV": 0.76, "band_gap_with_spin_orbit_eV": 0.58, "magnetic_order": "none"}, "notes_on_the_results": {"notes": ["G₀W₀ starts from r²SCAN without rVV10, whose gap on this structure is 0.78 eV.", "On 128 k-points, with the screening and the empty bands cut off at 100 eV, G₀W₀'s gap is an unconverged 0.89 eV. Extrapolating the mesh, from 64 and 128 points, changes that by +0.01 eV. Extrapolating the basis, by runs with harder PAW files and cutoffs of up to 400 eV on a coarser mesh, and by a remainder that is fitted to higher cutoffs in small cells, changes it by +0.03 eV. An edge lies between the mesh's points, where the correction is interpolated. The numerical error is about ±0.06 eV, mostly from the basis."]}, "run_times": {"this_property": ["G₀W₀@r²SCAN quasiparticle energies with their ground state, 4 runs (5 atoms): from 13 s (4 k-points, 325 bands, 100 eV screening cutoff) to 50 s (4 k-points, 1,254 bands, 260 eV screening cutoff) on 4 vCPUs (Intel Xeon), summing to 2.1 min.", "G₀W₀@r²SCAN quasiparticle energies with their ground state, 2 runs (5 atoms): 14 s (4 k-points, 2,362 bands, 400 eV screening cutoff) and 20 s (128 k-points, 325 bands, 100 eV screening cutoff) on 16 vCPUs (AMD EPYC).", "r²SCAN+rVV10 single point with band energies (5 atoms, 242 k-points, bands at 16 k-points): 10 s on 4 vCPUs (Intel Xeon Platinum 8259CL).", "r²SCAN single point, 2 runs (5 atoms): 6 s (100 k-points) and 7 s (432 k-points) on 4 vCPUs.", "r²SCAN single point with band energies, 3 runs (5 atoms, 242 k-points): from 7 s (bands at 38 k-points) to 11 s (bands at 105 k-points) on 4 vCPUs (AMD EPYC), summing to 26 s.", "r²SCAN+SOC single point with band energies (5 atoms, 121 k-points, with a search for the band edges over many further k-points): 7 s on 16 vCPUs (AMD EPYC).", "r²SCAN single point with band energies (5 atoms, 242 k-points, bands at 2 k-points): 7 s on 4 vCPUs (AMD EPYC).", "r²SCAN+rVV10 single point with band energies (5 atoms, 242 k-points, bands at 2 k-points): 7 s on 4 vCPUs (AMD EPYC).", "Together these used 24 vCPU-minutes."]}}